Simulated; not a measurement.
{"formula": "Ta2VPt", "space_group": "P4_2/mmc", "property": "relaxed structure and formation energy", "method": {"name": "r²SCAN", "program": "our DFT code", "known_error": "On magnetic metals in our tests, it missed measured formation enthalpies by 0.08 eV per atom and volumes by 2% on average. Its competing phases and elements may have used any of our builds. Put on one zero, their energies agreed within 0.13 meV per atom in nine of ten, but about one magnetic run in fifty ended in another state."}, "notes": ["A learned potential took the relaxation's first steps, and DFT finished it. No distortion of lower symmetry was looked for, except any that an order of spins or orbitals brings, so the crystal may be unstable against one.", "The values with spin–orbit coupling rest on a further run, with no atom moved and the spins started along c. All the others leave it out. In our tests on six compounds, our DFT code and VASP differed by 0.01 eV per atom on average in the coupling's effect on the formation energy.", "The hull is built from a list of measured and predicted phases of these elements, in the same method. Most of those were relaxed by a learned potential and then loosely by DFT, which in a few left the potential's cell as it was.", "In our tests the cohesive energies of 22 transition metals missed by 0.4 eV per atom on average, and a compound carries its elements' errors in proportion.", "The states at the Fermi level are averaged over about 0.1 eV.", "The formation energy is relative to bcc Ta, bcc V and fcc Pt.", "Our list of phases has no other structure of this formula, so none was compared.", "r²SCAN can give a metal moments that are too large, or that the real one lacks, and can choose the wrong order."], "structure": {"cell": {"a": 5.102, "c": 5.028}, "sites": [["Ta", "4j", 0.2495, 0, 0], ["V", "2f", 0.5, 0.5, 0.25], ["Pt", "2c", 0, 0.5, 0]], "relaxed_in": "r²SCAN", "before_relaxation": {"source": "a calculated one from the Open Quantum Materials Database", "space_group": "P4_2/mmc", "cell": {"a": 5.12, "c": 4.997}, "sites": [["Ta", "4j", 0.2499, 0, 0], ["V", "2f", 0.5, 0.5, 0.25], ["Pt", "2c", 0, 0.5, 0]]}}, "values": {"formation_energy_eV_per_atom": -0.452, "energy_above_hull_meV_per_atom": 19, "cohesive_energy_eV_per_atom": 7.02, "band_gap_eV": 0.0, "states_at_fermi_level_per_eV_per_atom": 0.72, "unenhanced_sommerfeld_coefficient_mJ_per_K2_per_mol_of_atoms": 1.69, "density_g_per_cm3": 15.42, "volume_Å3_per_atom": 16.36, "magnetic_order": "antiferromagnetic", "kind_of_order_is_decided_in_this_method": true, "net_moment_μB_per_formula_unit": 0.0, "formation_energy_with_spin_orbit_eV_per_atom": -0.465, "band_gap_with_spin_orbit_eV": 0.0, "states_at_fermi_level_with_spin_orbit_per_eV_per_atom": 0.72, "dimensions_of_bonding": 3, "is_polar": false, "nearest_neighbours_Å": {"V–V": 2.51, "Ta–Ta": 2.55, "Ta–Pt": 2.82}, "neighbours": {"Ta": "6 Ta (1 at 2.55, 1 at 2.56 and 4 at 3.09 Å), 4 Pt (2 at 2.82 and 2 at 2.85 Å) and 4 V at 3.12 Å", "V": "2 V at 2.51 Å (180° apart), 4 Pt at 2.84 Å and 8 Ta at 3.12 Å", "Pt": "8 Ta (4 at 2.82 and 4 at 2.85 Å) and 4 V at 2.84 Å [icosahedron]"}, "lowest_mixture_of_other_formulas": [{"formula": "Ta3Pt", "space_group": "Pm-3n", "share_of_atoms": 0.667, "formation_energy_eV_per_atom": -0.46, "structure_is_by_analogy": true}, {"formula": "V3Pt", "space_group": "Pm-3n", "share_of_atoms": 0.333, "formation_energy_eV_per_atom": -0.492, "structure_is_from": "the Materials Project"}], "energy_above_that_mixture_meV_per_atom": 19}, "run_times": {"relaxation_and_ground_state": ["The learned potential PET-OMat, first guess at the structure, which DFT may not use (8 atoms): 9 s on 4 vCPUs (AMD EPYC).", "Our DFT code, r²SCAN single point, 11 runs: from 11 s (8 atoms, 250 k-points, light settings) to 58 s (8 atoms, 686 k-points, spin-polarised) on 4 vCPUs (Intel Xeon), summing to 6.2 min.", "Our DFT code, r²SCAN single point, 6 runs (16 atoms, spin-polarised, light settings): from 12 s (5×5×5 k-mesh) to 23 s (128 k-points) on 16 vCPUs (Intel Xeon), summing to 1.7 min.", "Our DFT code, r²SCAN relaxation, 4 runs (spin-polarised, 5 steps): from 14 s (8 atoms, 288 k-points) to 46 s (16 atoms, 144 k-points) on 16 vCPUs (Intel Xeon), summing to 94 s.", "Our DFT code, r²SCAN single point with band energies (8 atoms, 686 k-points, bands at 168 k-points, spin-polarised): 52 s on 16 vCPUs (Intel Xeon).", "Our DFT code, r²SCAN single point with density of states (8 atoms, 128 k-points, 1,024-point k-mesh for the density of states, spin-polarised): 74 s on 4 vCPUs (Intel Xeon).", "Our DFT code, r²SCAN+SOC single point with density of states (8 atoms, 128 k-points, 1,024-point k-mesh for the density of states): 1.9 min on 16 vCPUs (Intel Xeon).", "Together these used 2.1 vCPU-hours."]}}